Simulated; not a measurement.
{"formula": "Ag2FeSnS4", "space_group": "I-42m", "property": "Mössbauer parameters", "of": {"nucleus": "119Sn"}, "method": {"name": "r²SCAN", "program": "dft", "known_error": "In our tests its isomer shifts missed 27 measured ones by 0.12 mm/s on average, and its splittings were typically a quarter off, and too large for tin(II)."}, "notes": ["The parameters are for atoms at rest. The splitting has the sign of eQVzz, for the excited nucleus's tabulated quadrupole moment Q of −132 mb (Stone, IAEA, INDC(NDS)-0833, 2021).", "The hyperfine field rests on the calculated magnetic order, leaves out its orbital and dipolar parts, and isn't given as a value. At Sb in Pd₂MnSb it was 15% too large (Phys. Rev. C 13, OSTI 7362589).", "The isomer shift is against CaSnO₃ or SnO₂, from the density at the nucleus by a straight line that is fitted to measured shifts. How well it ranks similar crystals hasn't been tested.", "Spin–orbit coupling is left out, which can move the gradients at and beside Sn. In our tests it moved some heavy elements' by next to nothing, and Bi's in Bi₂Se₃ by over half.", "The gradients are those of the magnetic state, whose order, uneven filling of the orbitals or slight distortion can give a site a gradient or an asymmetry that the structure's symmetry forbids.", "The remaining notes are on the crystal's structure and ground state.", "r²SCAN can choose the wrong magnetic order, or give one to a crystal that really has none."], "caution": "The crystal's structure or ground state is in some doubt; see the notes after the results.", "structure": {"cell": {"a": 5.544, "c": 11.897}, "sites": [["Ag", "4d", 0, 0.5, 0.25], ["Fe", "2a", 0, 0, 0], ["Sn", "2b", 0, 0, 0.5], ["S", "8i", 0.2408, 0.2408, 0.1139]], "relaxed_in": "r²SCAN", "starting_structure": "a calculated one from the Materials Project"}, "values": {"sites": {"Sn": {"isomer_shift_mm_per_s": 1.61, "quadrupole_splitting_mm_per_s": -0.25, "Vzz_1e21_V_per_m2": 2.98, "asymmetry": 0.04, "Vzz_axis": "along c", "contact_hyperfine_field_T": null}}}, "ground_state": {"method": "r²SCAN", "program": "dft", "energy_above_hull_meV_per_atom": 26, "magnetic_order": "antiferromagnetic"}, "notes_on_the_results": {"notes": ["At Sn the calculation gives a contact hyperfine field of zero.", "By Löwdin's projections, Sn's valence shell holds 1.24 s and 1.94 p electrons, of which the p orbital along the axis of Vzz holds 0.63 electrons, and the two across it 0.65 each on average. These counts move charge from anions to cations, so they compare only between sites with like neighbours, and to about 0.03 electron. So small an imbalance says little about the gradient. In a few test crystals an s electron was worth about +3.6 mm/s of shift, and a p electron −0.4.", "The remaining notes are on the crystal's structure and ground state.", "Without a U, the gap in r²SCAN of a compound with moments on an open d shell can be several times too narrow."]}, "run_times": {"this_property": ["r²SCAN single point with electric field gradients (16 atoms, 128 k-points, spin-polarised): 38 s on 16 vCPUs (AMD EPYC).", "r²SCAN single point (16 atoms, 128 k-points, spin-polarised): 42 s on 16 vCPUs (AMD EPYC).", "Together these used 21 vCPU-minutes."]}}